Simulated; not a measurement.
{"formula": "RbNaY2F8", "space_group": "Pmmm", "property": "spin–orbit splittings at the band edges", "method": {"name": "r²SCAN with spin–orbit coupling", "program": "dft", "known_error": "In our tests on 11 semiconductors with no atom heavier than tellurium, r²SCAN's split-off energies were typically 5% under the measured ones (in Carrier and Wei, arXiv:cond-mat/0403409), while its gaps are usually too narrow, and its spin splittings have had only one test against measurement (Sakano et al., arXiv:1205.3005)."}, "notes": ["The bands, and so the gap, were made self-consistent with spin–orbit coupling, with no atom moved.", "The crystal has an inversion, which with time reversal keeps every level twofold, so no band's spins are split.", "Coordinates of k are in the reciprocal axes of the conventional cell.", "The remaining notes are on the crystal's structure and ground state.", "The gap of a halide in r²SCAN is typically 25 to 35% too narrow, by our tests."], "structure": {"cell": {"a": 3.845, "b": 6.069, "c": 7.654}, "sites": [["Rb", "1a", 0, 0, 0], ["Na", "1c", 0, 0, 0.5], ["Y", "2t", 0.5, 0.5, 0.256], ["F", "2o", 0.5, 0.302, 0], ["F", "2p", 0.5, 0.2815, 0.5], ["F", "4u", 0, 0.2925, 0.2643]], "relaxed_in": "r²SCAN", "starting_structure": "a calculated one from the Alexandria database"}, "values": {"r²SCAN_gap_without_the_coupling_eV": 7.19, "r²SCAN_gap_with_the_coupling_eV": 7.19, "valence_top_at": "zone-boundary point k = (0.5, 0, 0)", "conduction_bottom_at": "Γ", "valence_spin_splitting_meV": 0, "valence_spin_splitting_coefficient_α_eV_Å": 0, "conduction_spin_splitting_meV": 0, "conduction_spin_splitting_coefficient_α_eV_Å": 0}, "ground_state": {"method": "r²SCAN", "program": "dft", "energy_above_hull_meV_per_atom": 66, "magnetic_order": "none"}, "notes_on_the_results": {"notes": ["Without the coupling, neither edge is a threefold level that lies clear of the other bands, so no split-off energy is given."]}, "run_times": {"this_property": ["r²SCAN+SOC single point with band energies (12 atoms, 48 k-points, with a search for the band edges over many further k-points): 14 s on 16 vCPUs (Intel Xeon)."]}}